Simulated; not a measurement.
{"formula": "Pd4CuIn", "space_group": "C2/m", "property": "relaxed structure and formation energy", "method": {"name": "r²SCAN", "program": "dft", "known_error": "On alloys and other crystals with few anions or none in our tests, it missed measured formation enthalpies by 0.05 eV per atom and volumes by 1.5% on average. Its competing phases and elements may have used any of our builds. Put on one zero, their energies agreed within 0.13 meV per atom in nine of ten, but about one magnetic run in fifty ended in another state."}, "notes": ["A learned potential took the relaxation's first steps, and DFT finished it. No distortion of lower symmetry was looked for, except any that an order of spins or orbitals brings, so the crystal may be unstable against one.", "The hull is built from a list of measured and predicted phases of these elements, in the same method. Most of those were relaxed by a learned potential and then loosely by DFT, which in a few left the potential's cell as it was.", "In our tests the cohesive energies of 22 transition metals missed by 0.4 eV per atom on average, and a compound carries its elements' errors in proportion.", "The states at the Fermi level are averaged over about 0.1 eV.", "A label such as Pd1 counts that element's sites, in the structure's order.", "The formation energy is relative to fcc Pd (ferromagnetic in r²SCAN, unlike the real metal; the moments lower that metal by about 10 meV per Pd atom), fcc Cu and tetragonal In.", "Our list of phases has no other structure of this formula, so none was compared."], "values": {"formation_energy_eV_per_atom": -0.319, "energy_above_hull_meV_per_atom": 57, "cohesive_energy_eV_per_atom": 4.1, "band_gap_eV": 0.0, "states_at_fermi_level_per_eV_per_atom": 0.36, "unenhanced_sommerfeld_coefficient_mJ_per_K2_per_mol_of_atoms": 0.86, "density_g_per_cm3": 11.03, "volume_Å3_per_atom": 15.15, "magnetic_order": "none", "dimensions_of_bonding": 3, "is_polar": false, "nearest_neighbours_Å": {"Pd–Cu": 2.73, "Pd–In": 2.74}, "neighbours": {"Pd1": "2 In at 2.75 Å, 3 Cu (2 at 2.76 and 1 at 2.83 Å) and 7 Pd (4 at 2.77, 1 at 2.82 and 2 at 2.83 Å) [cuboctahedron]", "Pd2": "2 Cu at 2.73 Å, 3 In (2 at 2.74 and 1 at 2.87 Å) and 7 Pd at 2.75 to 2.83 Å [cuboctahedron]", "Cu": "10 Pd (4 at 2.73, 4 at 2.76 and 2 at 2.83 Å) and 2 In at 2.83 Å [cuboctahedron]", "In": "10 Pd (4 at 2.74, 4 at 2.75 and 2 at 2.87 Å) and 2 Cu at 2.83 Å [cuboctahedron]"}, "lowest_mixture_of_other_formulas": [{"formula": "Pd3In", "space_group": "I4/mmm", "share_of_atoms": 0.667, "formation_energy_eV_per_atom": -0.503, "structure_is_from": "the Materials Project"}, {"formula": "PdCu", "space_group": "Pm-3m", "share_of_atoms": 0.333, "formation_energy_eV_per_atom": -0.124, "structure_is_from": "the Materials Project"}], "energy_above_that_mixture_meV_per_atom": 57}, "structure": {"cell": {"a": 4.743, "b": 8.481, "c": 4.72, "beta": 106.67}, "sites": [["Pd", "4g", 0, 0.3339, 0], ["Pd", "4h", 0, 0.162, 0.5], ["Cu", "2a", 0, 0, 0], ["In", "2d", 0, 0.5, 0.5]], "relaxed_in": "r²SCAN", "before_relaxation": {"source": "a calculated one from the Alexandria database", "space_group": "C2/m", "cell": {"a": 4.79, "b": 8.594, "c": 4.77, "beta": 106.01}, "sites": [["Pd", "4g", 0, 0.3341, 0], ["Pd", "4h", 0, 0.1617, 0.5], ["Cu", "2a", 0, 0, 0], ["In", "2d", 0, 0.5, 0.5]]}}, "notes_on_the_results": {"notes": ["No lower state came from starting with parallel spins."]}, "run_times": {"relaxation_and_ground_state": ["The learned potential PET-MAD, first guess at the structure, which DFT may not use (6 atoms): 14 s on 4 vCPUs (AMD EPYC).", "r²SCAN single point, 5 runs (6 atoms): from 13 s (360 k-points, light settings) to 39 s (972 k-points) on 4 vCPUs (Intel Xeon), summing to 2.0 min.", "r²SCAN relaxation (6 atoms, 8×8×8 k-mesh, 6 steps): 9 s on 16 vCPUs (AMD EPYC).", "r²SCAN single point with band energies (6 atoms, 525 k-points, bands at 654 k-points): 7 s on 16 vCPUs (AMD EPYC).", "Together these used 13 vCPU-minutes."]}}